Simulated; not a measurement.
{"formula": "SrBi2Te4", "space_group": "R-3m", "property": "spin–orbit splittings at the band edges", "method": {"name": "r²SCAN with spin–orbit coupling", "program": "dft", "known_error": "In our tests on 11 semiconductors with no atom heavier than tellurium, r²SCAN's split-off energies were typically 5% under the measured ones (in Carrier and Wei, arXiv:cond-mat/0403409), while its gaps are usually too narrow, and its spin splittings have had only one test against measurement (Sakano et al., arXiv:1205.3005)."}, "notes": ["The bands, and so the gap, were made self-consistent with spin–orbit coupling, with no atom moved.", "The remaining notes are on the crystal's structure and ground state.", "Without spin–orbit coupling, the gap in r²SCAN+rVV10 of a compound of Pb, Bi or Po can be far wider than the real one, as it is in PbTe and Bi₂Te₃.", "With spin–orbit coupling a gap in r²SCAN+rVV10 is usually too narrow, so it needn't be nearer the real one than the gap without."], "values": {"r²SCAN_gap_without_the_coupling_eV": 0.93, "r²SCAN_gap_with_the_coupling_eV": 0.0}, "structure": {"cell": {"a": 4.482, "c": 43.178}, "sites": [["Sr", "3a", 0, 0, 0], ["Bi", "6c", 0, 0, 0.4273], ["Te", "6c", 0, 0, 0.1322], ["Te", "6c", 0, 0, 0.2864]], "relaxed_in": "r²SCAN+rVV10", "starting_structure": "a calculated one, made by putting other elements into a structure from the Materials Project or the Crystallography Open Database and relaxing it with the learned potential PET-OMat"}, "ground_state": {"method": "r²SCAN+rVV10", "program": "dft", "energy_above_hull_meV_per_atom": 39, "magnetic_order": "none"}, "notes_on_the_results": {"notes": ["With the coupling any gap is under 0.05 eV in this functional, so there are no band edges to tell of.", "HSE06 with the coupling keeps a gap, of 0.08 eV."]}, "run_times": {"this_property": ["r²SCAN single point, 2 runs (7 atoms): 8 s (49 k-points) and 12 s (169 k-points) on 4 vCPUs (AMD EPYC).", "r²SCAN single point with band energies, 2 runs (7 atoms, 98 k-points): 10 s (bands at 3 k-points) and 26 s (bands at 59 k-points) on 4 vCPUs (AMD EPYC).", "r²SCAN+SOC single point with band energies (7 atoms, 100 k-points, with a search for the band edges over many further k-points): 15 s on 16 vCPUs (AMD EPYC).", "Together these used 7.7 vCPU-minutes."]}}